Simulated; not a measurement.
{"formula": "Li3N", "space_group": "P6_3/mmc", "property": "lattice thermal conductivity", "of": {"temperature_K": 300}, "method": {"name": "harmonic phonons by finite displacements in r²SCAN", "program": "Our DFT code for the forces and phonopy 4.13 for the interpolation, with our own scripts for the force constants and sums", "known_error": "In our tests of r²SCAN, 11 of 136 crystals with a measured structure had an imaginary mode, and in 7 crystals whose lowest mode was at 20i to 73i cm⁻¹, VASP's lay within 9 cm⁻¹ of it."}, "notes": ["The remaining notes are on the crystal's structure and ground state.", "A real form can lie above another if it is made at high pressure or temperature. DFT can also misrank two forms, as r²SCAN puts rutile above anatase, and hcp Co above bcc.", "The gap in r²SCAN is typically 20 to 30% too narrow, by our tests."], "caution": "Some of these results are doubtful; see the notes after them.", "structure": {"cell": {"a": 3.523, "c": 6.267}, "sites": [["Li", "2b", 0, 0, 0.25], ["Li", "4f", "1/3", "2/3", 0.5773], ["N", "2c", "1/3", "2/3", 0.25]], "relaxed_in": "r²SCAN", "starting_structure": "a calculated one from the Materials Project"}, "values": {"conductivity_W_per_m_K": null}, "ground_state": {"method": "r²SCAN", "program": "our DFT code", "energy_above_hull_meV_per_atom": 8, "magnetic_order": "none"}, "notes_on_the_results": {"notes": ["No conductivity was calculated, since the Boltzmann equation needs every phonon to be real.", "There are imaginary modes at 1 of the 8 wavevectors that were calculated. The lowest calculated mode is 67i cm⁻¹ at K. It has 100% of its kinetic energy on Li. Li moves furthest. So the crystal would distort at 0 K, unless zero-point motion prevents it. Heat can make such a structure stable, which harmonic phonons can't show.", "The remaining notes are on the crystal's structure and ground state.", "The crystal lies 8 meV per atom above another structure of this formula, a measured one (COD 4311893) in space group P6/mmm."]}, "run_times": {"this_property": ["Our DFT code, r²SCAN single point (8 atoms, 648 k-points): 7 s on 4 vCPUs (AMD EPYC).", "Our DFT code, r²SCAN single point, 30 runs: from 5 s (8 atoms, 648 k-points) to 27 s (48 atoms, 108 k-points) on 16 vCPUs, summing to 6.8 min.", "Our DFT code, r²SCAN DFPT permittivity and Born charges with their ground state (8 atoms, 320 k-points, further k-points of its own for the field's response): 12 s on 4 vCPUs (AMD EPYC).", "phonopy, phonon spectrum and thermal properties from given force constants (8 atoms): 2 s on 4 vCPUs (AMD EPYC).", "phonopy, phonon density of states from given force constants (8 atoms): 2 s on 4 vCPUs (AMD EPYC).", "Together these used 1.8 vCPU-hours."]}}